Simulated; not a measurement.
{"material": "amorphous Sb₂₇Te₃₈Se₃₅", "family": "infrared chalcogenide glasses", "design": {"base": "Se", "second": "Sb", "second_percent": 27, "third": "Te", "third_percent": 38, "fourth": null, "fourth_percent": 0}, "nominal_atomic_percent": {"Sb": 27.0, "Se": 35.0, "Te": 38.0}, "method": "One cell of this glass, which learned potentials quenched from the melt and DFT then relaxed. One cell's values scatter about the glass's. The melts were cooled under a load, which was chosen to bring six trial glasses near their measured densities. So fast a quench leaves more disorder than a real glass has, and the composition may really crystallise or unmix. VASP then calculated the cells in r²SCAN+rVV10 at one k-point, without spin. A cell counts as relaxed if no force is over 0.15 eV/Å. A learned potential proposes how the ions follow a strain or a field, and directions in which it slides are pinned. That can leave one cell's modulus a fifth too high. The moduli are Voigt's averages, an upper bound. Neighbours are counted within 0.4 Å of the sum of their covalent radii but not across four-membered rings, and their means are over the atoms. The mean bond length averages each kind of bond's median. The formation energy is from the elements' crystals and molecules, whose runs had their own cutoff and k-meshes, with no correction. The electrons' responses are plain r²SCAN's. The spectrum is of independent electrons on a finer mesh, with the empty bands raised by HSE06's shift. Tauc's line is fitted where α is 100,000 to 400,000 per cm. The index is at 1550 nm, from that spectrum alone. The index leaves out the defects' absorption, below the Tauc gap or under 0.25 eV in r²SCAN. A nearly gapless cell's index can be a fifth from the others'.", "check_against_measurements": {"summary": "Against measurements on chalcogenide films and glasses, this method's mean error, and its root-mean-square error in a change, were: density 3% low and 4% (32 cases, and 1 with no value); Young's modulus 14% low and 20% (32 cases); index 7% high and 11% (18 cases); dielectric constant κ 4% high and 24% (8 cases, and 2 with no value); Tauc gap 22% low and 29% (27 cases). Over amorphous materials of all sorts, they were 1% high and 2% for 50 bond lengths, and 1% high and 13% for 53 coordination numbers. Between like materials the Tauc gap did no better than predicting no change. There were too few cases to judge dielectric constant κ. No formation energy or thermal conductivity was compared.", "properties": {"density": {"bar": "met", "least_change_taken_as_resolved": "10%"}, "Young's modulus": {"bar": "missed, with an error in a change of 20%, against a bar of 13% and 44% for predicting no change", "least_change_taken_as_resolved": "22%"}, "refractive index": {"bar": "missed, with an error in a change of 11%, against a bar of 3.5% and 22% for predicting no change", "least_change_taken_as_resolved": "13%"}, "mean bond length": {"bar": "missed, with an error in a change of 2.7% among films, against a bar of 2% and 22% for predicting no change", "least_change_taken_as_resolved": "4%"}, "mean coordination number": {"bar": "missed, with an error in a change of 13% (15% among films), against a bar of 10% and 69% for predicting no change", "least_change_taken_as_resolved": "17%"}}, "failed": {"Tauc gap, between like materials": "an error in a change of 29%, against a bar of 9% and 24% for predicting no change"}}, "atoms_in_the_cell": {"Sb": 28, "Se": 36, "Te": 39}, "density_g_per_cm3": 5.455, "youngs_modulus_gpa": 18.289, "mean_coordination": 2.369, "mean_bond_length_angstrom": 2.728, "formation_energy_ev_per_atom": -0.064, "bulk_modulus_gpa": 16.253, "shear_modulus_gpa": 6.967, "failures": [], "structure_from_the_learned_potential": {"cubic_cell_side_angstrom": 14.856, "positions_angstrom": {"Sb": [[13.832, 13.821, 14.846], [8.842, 4.572, 14.69], [7.916, 13.427, 8.997], [6.327, 13.969, 1.395], [8.151, 10.204, 0.765], [13.414, 6.275, 0.388], [3.38, 8.039, 12.813], [6.76, 7.398, 11.608], [11.225, 12.921, 8.998], [13.358, 9.846, 1.382], [10.501, 13.732, 12.777], [11.715, 4.405, 12.205], [1.88, 9.612, 5.329], [7.825, 1.96, 5.727], [13.78, 0.551, 10.929], [3.22, 0.559, 6.767], [1.842, 3.413, 8.925], [6.99, 4.403, 3.013], [6.526, 13.013, 5.179], [5.403, 6.63, 0.875], [3.231, 0.153, 11.0], [1.537, 3.049, 12.917], [8.919, 5.806, 6.076], [0.295, 6.379, 11.123], [2.07, 8.934, 9.187], [0.007, 3.323, 4.219], [10.943, 3.706, 3.148], [13.981, 0.585, 6.736]], "Se": [[11.511, 8.012, 1.03], [3.958, 8.687, 0.456], [1.395, 5.724, 13.455], [12.716, 6.76, 12.623], [12.783, 12.683, 11.061], [11.29, 0.691, 8.734], [13.724, 9.446, 3.992], [3.81, 3.086, 7.154], [5.206, 9.453, 11.497], [9.257, 5.458, 12.297], [11.506, 12.59, 0.063], [5.556, 7.283, 3.522], [3.563, 4.012, 3.684], [13.981, 3.2, 6.66], [6.127, 6.448, 9.192], [2.74, 6.507, 9.814], [9.186, 5.824, 3.124], [3.466, 3.142, 10.988], [8.097, 12.984, 3.073], [11.235, 3.851, 0.377], [8.692, 13.831, 6.511], [0.211, 8.966, 11.064], [0.47, 8.414, 7.159], [11.936, 0.226, 5.076], [12.079, 1.08, 12.845], [6.549, 4.375, 5.613], [0.32, 8.219, 0.472], [1.352, 0.818, 8.832], [4.959, 5.909, 12.843], [1.188, 0.616, 5.005], [7.734, 7.836, 14.799], [5.685, 14.803, 8.966], [14.444, 3.309, 11.169], [5.39, 0.537, 4.78], [1.046, 0.139, 12.544], [8.205, 2.052, 3.034]], "Te": [[1.843, 12.369, 6.783], [2.036, 11.356, 2.151], [7.168, 10.764, 8.884], [13.077, 5.571, 3.632], [0.407, 12.131, 9.185], [7.221, 2.365, 9.087], [8.643, 11.086, 12.765], [1.994, 0.938, 1.446], [11.618, 4.249, 9.343], [7.937, 9.64, 5.539], [1.554, 7.367, 3.462], [12.988, 1.33, 2.98], [3.873, 13.355, 3.123], [10.962, 9.79, 11.983], [8.395, 5.239, 8.961], [5.942, 11.72, 14.616], [9.025, 0.232, 0.043], [2.476, 11.592, 13.644], [10.29, 9.382, 7.773], [11.718, 7.344, 6.316], [14.833, 2.742, 0.773], [9.924, 8.014, 10.177], [14.606, 11.447, 13.513], [4.388, 8.996, 6.651], [10.393, 3.399, 6.155], [6.224, 9.738, 3.241], [2.855, 4.974, 1.449], [4.88, 14.839, 13.373], [4.568, 11.582, 7.76], [4.107, 2.219, 0.068], [9.979, 8.891, 3.734], [9.509, 1.6, 10.599], [3.18, 12.038, 10.94], [7.794, 2.199, 13.424], [13.243, 6.313, 8.449], [2.286, 5.575, 5.429], [13.222, 12.128, 7.196], [14.754, 13.075, 2.612], [11.679, 11.06, 4.043]]}}, "structure_relaxed_by_dft": {"cubic_cell_side_angstrom": 15.063, "positions_angstrom": {"Sb": [[14.075, 13.816, 14.852], [8.877, 4.381, 14.832], [8.297, 13.992, 9.029], [6.223, 14.056, 1.344], [7.969, 10.226, 1.167], [13.407, 6.241, 0.475], [3.362, 8.19, 12.953], [6.778, 7.505, 11.724], [11.697, 13.039, 9.315], [13.434, 9.86, 1.517], [10.534, 13.535, 13.088], [11.845, 4.568, 12.316], [2.589, 9.663, 5.561], [7.899, 2.051, 6.176], [14.212, 0.611, 10.947], [3.41, 0.562, 6.697], [1.822, 3.367, 8.966], [7.046, 4.379, 3.155], [6.562, 13.369, 5.195], [5.361, 6.717, 0.846], [3.256, 0.143, 11.12], [1.631, 3.276, 12.947], [9.007, 5.828, 6.284], [0.282, 6.528, 11.259], [2.08, 9.153, 9.372], [14.82, 3.189, 3.989], [10.848, 3.709, 3.177], [14.387, 0.45, 6.614]], "Se": [[11.588, 8.031, 1.105], [3.836, 8.708, 0.472], [1.388, 5.934, 13.572], [12.903, 6.867, 12.807], [13.592, 12.924, 11.078], [11.808, 0.583, 8.753], [13.696, 9.842, 4.165], [3.909, 3.027, 7.25], [5.287, 9.593, 11.688], [9.433, 5.651, 12.657], [11.756, 12.616, 0.129], [5.448, 7.299, 3.51], [3.32, 4.183, 4.389], [14.062, 3.033, 6.481], [6.23, 6.446, 9.338], [2.772, 6.755, 10.075], [9.192, 5.864, 3.106], [3.493, 3.283, 10.964], [8.073, 13.175, 3.042], [11.278, 3.813, 0.465], [8.84, 14.106, 6.458], [0.158, 9.144, 11.146], [0.794, 8.499, 7.079], [12.277, 15.041, 5.011], [12.233, 0.994, 12.811], [6.638, 4.445, 5.776], [0.236, 8.107, 0.832], [1.365, 0.777, 8.862], [4.952, 6.067, 12.985], [1.393, 0.574, 4.921], [7.646, 7.871, 0.147], [5.999, 0.09, 9.007], [14.727, 3.435, 11.251], [5.439, 0.686, 4.718], [1.126, 0.245, 12.692], [8.454, 2.219, 2.928]], "Te": [[2.04, 12.311, 6.37], [2.029, 11.534, 2.175], [7.383, 11.342, 9.372], [13.187, 5.566, 3.699], [0.563, 12.217, 8.805], [7.424, 2.471, 9.047], [8.91, 11.063, 13.194], [2.208, 1.817, 1.515], [11.901, 4.437, 9.462], [7.776, 9.563, 5.609], [1.099, 7.184, 3.624], [12.941, 1.228, 2.885], [3.905, 13.461, 3.115], [11.302, 10.154, 11.954], [8.588, 5.362, 9.164], [6.055, 11.779, 14.759], [9.114, 0.084, 14.98], [2.556, 11.687, 13.827], [10.009, 9.558, 7.869], [11.704, 7.586, 6.523], [14.852, 2.604, 0.374], [9.997, 8.333, 10.341], [14.901, 11.336, 13.785], [4.82, 9.264, 7.36], [10.47, 3.407, 6.275], [5.912, 9.787, 3.401], [2.299, 5.09, 2.19], [4.81, 0.072, 13.599], [4.953, 11.963, 8.067], [4.352, 2.457, 14.893], [9.921, 9.083, 3.86], [10.425, 1.435, 10.898], [3.236, 12.297, 11.163], [8.275, 2.065, 13.23], [13.292, 6.68, 8.607], [2.277, 6.048, 5.94], [13.283, 11.92, 7.274], [15.02, 13.367, 2.437], [11.619, 11.309, 4.07]]}}, "run_times": ["melt and quench on a learned NEP in LAMMPS, and an anneal on PET-MAD-S 1.6, 6 runs (97 to 103 atoms): 1,283 to 1,475 s each on 4 vCPUs (AMD EPYC).", "r²SCAN+rVV10 relaxation in VASP, 6 runs (97 to 103 atoms): 774 to 3,331 s each on 16 vCPUs (AMD EPYC, Intel Xeon).", "r²SCAN response to a field in VASP, with no result, 3 runs: 58 to 152 s each on 16 vCPUs (AMD EPYC, Intel Xeon).", "r²SCAN+rVV10 elastic constants in VASP, 6 runs (97 to 103 atoms): 953 to 2,468 s each on 16 vCPUs (AMD EPYC, Intel Xeon).", "HSE06 levels in VASP, 4 runs (97 to 103 atoms): 189 to 272 s each on 16 vCPUs (AMD EPYC, Intel Xeon).", "r²SCAN optical spectrum in VASP, 4 runs (97 to 103 atoms): 490 to 891 s each on 16 vCPUs (AMD EPYC).", "r²SCAN response to a field in VASP (103 atoms): 8,134 s on 16 vCPUs (AMD EPYC).", "r²SCAN+rVV10 force constants in VASP (103 atoms): 855 s on 16 vCPUs (Intel Xeon)."]}